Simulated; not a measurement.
{"formula": "Sr5In2Bi6", "space_group": "Pbam", "property": "electric field gradients and quadrupole couplings", "method": {"name": "r²SCAN+rVV10", "program": "dft", "known_error": "In our tests on 74 crystals, 83 quadrupole couplings of various elements lay typically 10% from the measured ones, and within 25% four times in five, though small ones can be far off."}, "notes": ["The gradients are for atoms at rest. Vzz is the tensor's principal value of largest size. A coupling is the size of eQVzz/h, for the isotope's tabulated quadrupole moment Q (Stone, IAEA, INDC(NDS)-0833, 2021, and for Bi arXiv:2503.19488). A site's number counts its element's sites in the structure's order. The gradients are calculated with harder PAW data than usual, which can change the gradients at elements other than Bi by about a tenth.", "Spin–orbit coupling is left out, which can move the gradients at and beside In and Bi. In our tests it moved some heavy elements' by next to nothing, and Bi's in Bi₂Se₃ by over half.", "The remaining notes are on the crystal's structure and ground state.", "A crystal with this formula and space group has been made, but this one began from another, predicted structure, and needn't have the same arrangement of atoms."], "caution": "Some of these results are doubtful; see the notes after them.", "structure": {"cell": {"a": 12.845, "b": 15.033, "c": 4.79}, "sites": [["Sr", "2a", 0, 0, 0], ["Sr", "4g", 0.0881, 0.2478, 0], ["Sr", "4g", 0.1697, 0.5226, 0], ["In", "4h", 0.1681, 0.7138, 0.5], ["Bi", "4g", 0.1657, 0.8277, 0], ["Bi", "4h", 0.0302, 0.4021, 0.5], ["Bi", "4h", 0.1526, 0.0924, 0.5]], "relaxed_in": "r²SCAN+rVV10", "starting_structure": "a calculated one from the Alexandria database"}, "values": {"sites": {"Sr1": {"Vzz_1e21_V_per_m2": 2.15, "asymmetry": 0.27, "isotope": "87Sr", "quadrupole_coupling_size_MHz": 15.8, "highest_NQR_line_MHz": 2.63}, "Sr2": {"Vzz_1e21_V_per_m2": -2.09, "asymmetry": 0.47, "isotope": "87Sr", "quadrupole_coupling_size_MHz": 15.4, "highest_NQR_line_MHz": 2.52}, "Sr3": {"Vzz_1e21_V_per_m2": 3.21, "asymmetry": 0.32, "isotope": "87Sr", "quadrupole_coupling_size_MHz": 23.6, "highest_NQR_line_MHz": 3.91}, "In": {"Vzz_1e21_V_per_m2": 7.19, "asymmetry": 0.3, "isotope": "115In", "quadrupole_coupling_size_MHz": 134, "highest_NQR_line_MHz": 22.2}, "Bi1": {"Vzz_1e21_V_per_m2": -76.9, "asymmetry": 0.47, "Vzz_axis": "at 86° to its shortest bond (to In)", "isotope": "209Bi", "quadrupole_coupling_size_MHz": 785, "highest_NQR_line_MHz": 128}, "Bi2": {"Vzz_1e21_V_per_m2": 84.5, "asymmetry": 0.92, "Vzz_axis": "towards a neighbouring Bi", "isotope": "209Bi", "quadrupole_coupling_size_MHz": 862, "highest_NQR_line_MHz": 133}, "Bi3": {"Vzz_1e21_V_per_m2": 52.7, "asymmetry": 0.37, "Vzz_axis": "towards a neighbouring In", "isotope": "209Bi", "quadrupole_coupling_size_MHz": 538, "highest_NQR_line_MHz": 88.6}}}, "ground_state": {"method": "r²SCAN+rVV10", "program": "dft", "energy_above_hull_meV_per_atom": 0, "magnetic_order": "none"}, "notes_on_the_results": {"notes": ["By Löwdin's projections, Bi1's p orbital along the axis of Vzz holds 1.45 electrons, and the two across it 1.09 each on average; Bi2's p orbital along the axis of Vzz holds 0.93 electrons, and the two across it 1.32 each on average; Bi3's p orbital along the axis of Vzz holds 1.10 electrons, and the two across it 1.37 each on average. These counts move charge from anions to cations, so they compare only between sites with like neighbours, and to about 0.03 electron. In our tests such counts followed large changes of a gradient, but not always those of about 10%.", "At Sr1, Sr2, Sr3 and In, a coarser mesh of k-points may change the gradient by up to a quarter, or by 0.04 × 10²¹ V/m² where it is small.", "Where the asymmetry is near 1, Vzz's sign and axis say little.", "The remaining notes are on the crystal's structure and ground state.", "The ground state's bands, in r²SCAN+rVV10, touch or overlap only slightly, and that functional can close a real gap.", "Spin–orbit coupling takes the ground state's density of states at the Fermi level from 0.02 to 0.05 per eV per atom."]}, "run_times": {"this_property": ["r²SCAN+rVV10 single point with electric field gradients, 2 runs (26 atoms, 800 eV cutoff): 2.1 min (72 k-points) and 2.4 min (108 k-points) on 16 vCPUs (Intel Xeon).", "r²SCAN+rVV10 single point (26 atoms, 96 k-points): 1.8 min on 16 vCPUs (Intel Xeon).", "Together these used 1.7 vCPU-hours."]}}